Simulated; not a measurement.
{"formula": "Ti2NiIn", "space_group": "P4/mmm", "property": "magnetic ground state among collinear orders", "method": {"name": "r²SCAN", "program": "dft", "known_error": "On metals with no moment on V to Ni or in an f shell in our tests, it told rightly whether a magnet has a net moment or is an antiferromagnet in 4 of 7, gave moments to 7 of 18 that have no magnetic order, and made weak magnets' moments several times too large. Its competing phases and elements may have used any of our builds. Put on one zero, their energies agreed within 0.13 meV per atom in nine of ten, but about one magnetic run in fifty ended in another state."}, "notes": ["The moments are spins alone, and a site's is that within a sphere whose radius is about 0.4 of its atom's shortest bond.", "r²SCAN can give a metal moments that are too large, or that the real one lacks, and can choose the wrong order."], "caution": "Some of these results are doubtful; see the notes after them.", "values": {"magnetic_order": "antiferromagnetic", "kind_of_order_is_decided_in_this_method": true, "net_moment_μB_per_formula_unit": 0.0, "site_moments_μB": {"Ti": [0.63, -0.63]}, "list_of_orders": [{"order": "the ground state's order (spins opposed in none of the Ti–Ti pairs at 2.88 Å, all at 3.28 Å and all at 4.56 Å)", "energy_meV_per_magnetic_atom": -19.0}, {"order": "spins opposed in none of the Ti–Ti pairs at 2.88 Å, none at 3.28 Å and all at 4.56 Å (0.4 μB on Ni)", "energy_meV_per_magnetic_atom": -10.0}, {"order": "parallel spins (0.4 μB on Ni)", "energy_meV_per_magnetic_atom": 0}, {"order": "spins opposed in half of the Ti–Ti pairs at 2.88 Å, none at 3.28 Å and all at 4.56 Å (0.4 μB on Ti)", "energy_meV_per_magnetic_atom": 19.9}]}, "structure": {"cell": {"a": 2.885, "c": 7.804}, "sites": [["Ti", "2g", 0, 0, 0.2076], ["Ni", "1c", 0.5, 0.5, 0], ["In", "1d", 0.5, 0.5, 0.5]], "relaxed_in": "r²SCAN", "starting_structure": "a calculated one from the Alexandria database"}, "ground_state": {"method": "r²SCAN", "program": "dft", "energy_above_hull_meV_per_atom": 82}, "notes_on_the_results": {"notes": ["By their coarse meshes of k-points, the list's energies can be several meV off.", "Spins are parallel out to 2.89 Å, and opposed in all of the Ti–Ti pairs at 3.24 Å and in none at 4.08 Å. The spins form alternating (001) layers, 3.2 to 4.6 Å apart.", "This is the lowest state found from 14 collinear starts. The list's distances and energies, per Ti, are from rougher runs with fewer k-points, on the structure relaxed from parallel spins. With the two compared states relaxed and with the full k-points, this state lies 18.1 meV per Ti below parallel spins. The list leaves out further states, from +21 up."]}}